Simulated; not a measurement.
{"formula": "VOF3", "space_group": "P2_1/c", "property": "point defect", "of": {"defect": "O vacancy"}, "method": {"name": "r²SCAN+rVV10 supercell at one k-point, searched from several starting structures in PBEsol, corrected for its size, and set against HSE06's band edges", "program": "VASP 6.6.1, with our DFT code for the band edges and the permittivity, and pydefect 0.10.1 for the correction", "known_error": "Seven anion vacancies' levels were 0.6 eV from measured ones on average; formation energies were 0.5 eV off for Schottky and Frenkel pairs, nearly all in halides, and a like calculation of neutral oxygen vacancies was 0.8 eV off."}, "notes": ["Charges from +2 to 0 were calculated, in a supercell of 80 atoms whose images lie 10.7 Å apart. There, at one mean-value k-point, away from Γ, VASP relaxed six defect structures with PBEsol, and then, with r²SCAN+rVV10, the best at each charge that the defect held. A relaxation stops, often at its first step in the second functional, once it is predicted to gain under 4 meV more in the first or 8 meV in the second, and that gain is counted. One that runs out of steps may have up to 50 meV left. The size correction (after Kumagai and Oba) uses a static permittivity of 3.7 to 6.4 by axis.", "The remaining notes are on the crystal's structure and ground state.", "In our tests on thirteen oxides of pentavalent V, the gap in r²SCAN was from 13% narrower than the measured one to 30% wider, and more often wider."], "caution": "Some of these results are doubtful; see the notes after them.", "values": {"host_band_gap_eV": 5.4, "stable_charges": [2, 1, 0], "further_charges_may_be_stable": true, "transition_levels": [{"charges": "+2/+1", "above_valence_band_eV": 1.26, "below_conduction_band_eV": 4.13}, {"charges": "+1/0", "above_valence_band_eV": 3.51, "below_conduction_band_eV": 1.89}], "formation_energy_with_fermi_level_at_valence_band_top_eV": {"+2": -3.36, "+1": -2.1, "0": 1.42}, "formation_energy_with_fermi_level_in_mid_gap_eV": 0.6, "growth_for_these_energies": {"chemical_potentials_from_elements_at_0_K_eV": {"O": -1.05}, "in_equilibrium_with": ["solid VF₄", "solid VOF₂ from our own calculations"]}, "unpaired_electrons": {"+2": 0, "+1": 1, "0": 2}, "capture_of_a_carrier": {"charge_before": 0, "captures": "hole", "zero_phonon_line_eV": 3.51, "relaxation_energy_eV": 0.81, "mean_phonon_energy_meV": 65, "huang_rhys_factor": null, "classical_barrier_to_nonradiative_capture_eV": 2.25, "emission_peak_if_radiative_eV": 2.7, "emission_width_at_300_K_eV": 0.59}}, "structure": {"cell": {"a": 5.483, "b": 4.991, "c": 9.255, "beta": 91.19}, "sites": [["V", "4e", 0.1746, 0.0836, 0.3758], ["O", "4e", 0.3029, 0.1664, 0.9406], ["F", "4e", 0.0478, 0.2066, 0.2102], ["F", "4e", 0.1537, 0.6365, 0.0458], ["F", "4e", 0.4105, 0.6105, 0.8146]], "relaxed_in": "r²SCAN+rVV10", "starting_structure": "a measured one from the Crystallography Open Database"}, "ground_state": {"method": "r²SCAN+rVV10", "program": "our DFT code", "energy_above_hull_meV_per_atom": 0, "magnetic_order": "none"}, "notes_on_the_results": {"notes": ["Aligned by the mean electrostatic potential, HSE06's valence-band top lies 0.89 eV below r²SCAN+rVV10's, and its conduction-band bottom 0.77 eV above r²SCAN+rVV10's, whose gap is 3.74 eV with the supercell's settings. Unless it is said below, a deep level stays put while those edges move, so its depth changes by that edge's shift.", "At a charge of +2, its nearest V (at first 1.55 Å away) moves about 0.65 Å outwards. At a charge of +1, with one unpaired electron and 88% of the atoms' spin on one V, its nearest V (at first 1.55 Å away) moves about 0.55 Å outwards. At a charge of 0, with two unpaired electrons and 79% of the atoms' spin on one V, its nearest V (at first 1.55 Å away) moves about 0.45 Å outwards.", "By these energies the crystal can't form from F₂ and O₂ at 1000 K and 1 bar (−1.09 eV for F and −1.10 eV for O), so the growth that needs the least of those gases is taken, whether or not it is the best.", "At a charge of 0 the defect can capture a hole from the valence-band top, which frees 3.51 eV. The atoms then move, by 4.1 amu^½ Å in mass-weighted distance, and give 0.81 eV to phonons, so the emission peaks at 2.70 eV. Of that relaxation, 0.28 eV is the correction for the cell's size, mostly for the ions' polarisation beyond it. The motion and its forces are only those within the cell. By the forces that set off that motion, the phonons' mean energy is 65 meV, and so the Huang–Rhys factor is 13. That makes the band 0.54 eV wide at half its height in the cold, and 0.59 eV at 300 K. The two states' parabolas cross 2.3 eV up, which is the classical barrier to capture without light. Any error in HSE06's gap passes into these energies. Stiff modes rule the phonons' mean energy, and far softer ones the atoms' motion, so that Huang–Rhys factor can't be trusted. The hole is taken from its band's edge, though by this method it first traps itself in this crystal, by 1.00 eV, which would lower the zero-phonon line by as much. In our tests in GaN, this method's emission peaks were 0.15 to 0.9 eV too low.", "No run was made at a negative charge, since the search stops where PBEsol shows no level of the defect's own for more electrons, so such a state isn't ruled out.", "With the Fermi level less than 2.10 eV above the valence-band top its energy is below zero, so it would form until it had pushed the Fermi level back.", "Each charge's spin was chosen at a k-point that splits degenerate levels, and in PBEsol unless another came close there, so a higher one may be the true one. In such a compound of V, HSE06's gap may be too wide as well as too narrow, and the levels' depths err with it. The edges' error also passes into the formation energies of charged states, and of those with a shallow or localised carrier."]}, "run_times": {"this_property": ["Our DFT code, r²SCAN single point (20 atoms, 36 k-points): 10 s on 4 vCPUs (AMD EPYC).", "Our DFT code, r²SCAN single point (20 atoms, 150 k-points): 8 s on 16 vCPUs (AMD EPYC).", "Our DFT code, r²SCAN single point with band energies, 2 runs (20 atoms, 36 k-points): 7 s (bands at 46 k-points) and 9 s (bands at 93 k-points) on 16 vCPUs (AMD EPYC).", "Our DFT code, r²SCAN single point with band energies (20 atoms, 72 k-points, bands at 4 k-points): 16 s on 4 vCPUs (AMD EPYC).", "Our DFT code, HSE06 single point with band energies (20 atoms, 24 k-points, bands at 5 k-points): 71 s on 16 vCPUs (AMD EPYC).", "Our DFT code, r²SCAN DFPT Γ-point phonons, permittivity and Born charges with their ground state (20 atoms, 36 k-points, further k-points of its own for the field's response): 46 s on 16 vCPUs (AMD EPYC).", "pydefect, finite-size charge corrections, 8 runs: 2 to 3 s each on 4 vCPUs, summing to 22 s.", "Its runs, timed or not, include those on the perfect crystal, and any on an element, but not those behind its hull of competing phases."]}}